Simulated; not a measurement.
{"material": "amorphous SiO₂/largely crystalline HfO₂ with an oxide layer of 50% Al and 50% Sn", "family": "dipole layers between amorphous silica and largely crystalline hafnia", "design": {"dopant": "Al", "codopant": "Sn", "share": 50}, "added_cations_1e14_per_cm2": {"Al": 3.63, "Sn": 3.63}, "method": "Learned potentials made this structure. NEP89 quenched the two films, and PET-MAD relaxed them, and then, with every mass set to 25 u, melted the middle of the stack at 5000 K, held it at 3200 K for 4.5 ps, cooled it to 1400 K in 9 ps and then to 100 K, and relaxed it. r²SCAN at 500 eV (PAW, Γ point, dipole correction) then relaxed it for up to 12 steps, towards 0.12 eV/Å. Atoms tagged 0 stayed where the potentials put them, and those tagged 2 moved as one body. The undoped stacks' and crystalline oxides' values were calculated beforehand in the DFT code, with the same PAW files. A threshold shift is the vacuum step of a blank, which is the same stack with a layer of HfO₂, less this stack's.", "check_against_measurements": "This method missed its check: for six elements, differences between mean shifts were 0.32 V off, where 0.25 was allowed and predicting no change gives 0.44. That supports a large change's direction, and not its size. The other quantities are unchecked. Measured with Al alone, in other stacks: +40 mV for each 10¹⁴/cm² (Suarez-Segovia et al., IEEE Electron Device Letters), and +0.12 V for 0.56 nm of its oxide (Zheng et al., IEEE Transactions on Electron Devices, 2022). No measured shift was compared for Sn.", "limits": "There is no silicon channel, gate metal or fixed charge, and the layer was put at the interface by hand. The potentials have no explicit long-range electrostatics. PET-MAD's energies favour large dipoles more than r²SCAN's do, so it probably exaggerates differences between layers. The slab's free faces can set its gap. The melt's height is fixed by an assumed volume for each oxide, which the added thickness mostly repeats.", "note": "This is one small glass. Its step scatters from glass to glass by 0.6 to 1.2 V, depending on the layer, so only the mean of many is a prediction. A state's shares are as the DFT code divides it among the atoms, and another division would give other shares.", "zero_of_the_shifts": "The blank only adds HfO₂ to HfO₂, which should shift nothing, yet its vacuum step lies 0.26 ± 0.05 V from that of the stack with no layer, for an unknown cause. So the zero of these shifts is unsure by about that much, and those from the blank were mostly more negative than the measured ones.", "threshold_shift_of_all_cells_V": {"mean": 0.034, "standard_error": 0.079, "cells": 118, "mean_from_the_stack_with_no_layer": 0.298}, "r2SCAN": {"vacuum_step_hafnia_less_silica_eV": -2.237, "slab_gap_eV": 3.704, "highest_filled_state_shares": {"O": 0.96, "Si": 0.03, "Hf": 0.0, "Al": 0.0, "Sn": 0.0}, "lowest_empty_state_shares": {"O": 0.57, "Si": 0.03, "Hf": 0.08, "Al": 0.01, "Sn": 0.3}, "threshold_shift_V": 0.648, "largest_force_left_eV_per_angstrom": 0.153, "dopants": {"Al": {"effective_coordination_number": 4.43, "oxygen_bond_angstrom": 1.813, "share_of_its_oxygens_on_Si": 0.28, "share_of_its_oxygens_on_Hf": 0.89}, "Sn": {"effective_coordination_number": 5.11, "oxygen_bond_angstrom": 2.034, "share_of_its_oxygens_on_Si": 0.3, "share_of_its_oxygens_on_Hf": 0.7}}, "Si_O_Si_bridges": 41, "oxygens_on_one_Si": 14, "O_O_bonds": 0}, "structure_from_the_learned_potentials": {"cell_angstrom": [10.5, 10.5, 29.0], "elements": "O Si O O Si O O O O O O O Si Si O O Si Si O O Si O O O O O O Si Si O Si Si O Si Si Si O Si O O O Si Si O O O O O Si Si O O Si Si O O O O O O Si O O O O Si O O O O Si O O O O Hf O O Hf O O O O O O O Hf O O O O O O Hf O O O O Hf O O O Hf Hf O O Hf Hf O O O O O O O O Hf O Hf O Hf Hf O Hf O Hf O Hf O Hf Hf O Hf O O Hf O Hf Hf O O Hf O Hf O Al Al O O O Al O O Sn O Al O O O O O O Sn O Sn Sn", "tags": "1110101000100111000001001001111110110001010111110001001000010100101100101222221122111122212121221122121111222111111212221222212121112121222112111111111111111111111111", "positions_angstrom": [[4.009, 5.939, 10.311], [1.456, 9.26, 12.697], [0.194, 2.004, 10.663], [10.174, 3.996, 5.38], [4.52, 1.999, 10.985], [6.128, 1.006, 5.858], [5.86, 1.261, 10.477], [4.032, 7.667, 8.481], [0.287, 7.834, 7.696], [8.171, 8.088, 8.045], [4.354, 2.411, 12.51], [9.475, 1.37, 5.771], [5.433, 10.312, 6.752], [3.568, 4.47, 9.695], [9.797, 8.221, 9.985], [9.363, 10.269, 11.34], [9.619, 8.668, 8.445], [2.504, 10.096, 7.013], [2.319, 4.42, 5.758], [2.261, 8.677, 6.211], [0.765, 8.012, 6.151], [6.41, 7.151, 9.906], [1.303, 0.606, 6.64], [10.314, 9.224, 5.54], [7.404, 6.741, 14.411], [5.412, 8.695, 6.434], [7.575, 3.194, 5.682], [0.81, 4.365, 13.968], [4.742, 10.397, 16.12], [4.658, 3.405, 10.177], [7.291, 8.076, 13.47], [9.212, 1.338, 11.008], [10.157, 4.371, 10.033], [4.936, 7.294, 7.177], [4.756, 7.373, 9.926], [0.76, 3.526, 10.877], [6.409, 2.52, 7.984], [6.594, 1.3, 9.045], [6.242, 6.45, 7.624], [2.16, 3.883, 10.185], [8.523, 5.543, 8.604], [9.49, 8.684, 11.503], [10.264, 0.127, 6.424], [8.156, 1.436, 9.73], [1.083, 3.962, 12.412], [1.026, 0.15, 13.425], [5.769, 7.998, 12.93], [8.177, 8.004, 12.113], [9.132, 2.937, 6.088], [0.816, 5.0, 6.012], [6.099, 10.469, 8.235], [1.818, 9.528, 11.135], [6.217, 2.586, 6.359], [9.75, 4.507, 8.477], [2.643, 8.445, 13.428], [9.269, 3.171, 7.692], [0.504, 5.069, 7.61], [4.152, 6.164, 6.3], [0.719, 6.55, 5.448], [3.393, 0.933, 10.495], [3.755, 4.588, 6.531], [0.434, 0.642, 16.051], [2.544, 9.824, 8.606], [3.454, 4.271, 8.095], [0.147, 8.3, 12.566], [7.463, 6.754, 8.617], [1.776, 5.185, 14.987], [8.952, 1.933, 12.529], [3.888, 0.28, 6.611], [4.923, 3.544, 6.032], [3.048, 9.879, 10.166], [9.679, 10.195, 7.887], [0.738, 5.584, 17.872], [2.418, 2.316, 21.6], [10.193, 2.308, 21.795], [3.823, 7.558, 22.09], [2.451, 0.559, 23.551], [7.702, 0.56, 23.552], [6.955, 2.979, 15.97], [3.583, 7.427, 19.928], [10.186, 5.804, 21.799], [7.696, 4.059, 23.566], [0.572, 2.58, 17.665], [6.385, 0.313, 19.836], [4.95, 9.18, 15.145], [4.367, 5.396, 13.951], [9.069, 4.055, 22.091], [2.446, 4.056, 23.561], [0.012, 0.553, 23.61], [3.486, 3.142, 15.049], [2.41, 5.802, 21.603], [9.801, 7.502, 16.175], [7.66, 5.802, 21.605], [7.298, 6.002, 19.56], [7.669, 2.318, 21.605], [10.193, 9.303, 21.792], [10.314, 9.272, 18.494], [6.268, 7.622, 18.891], [1.16, 2.307, 23.183], [7.699, 7.556, 23.556], [0.97, 7.372, 19.714], [5.258, 7.562, 23.62], [4.31, 7.705, 18.026], [9.939, 0.721, 17.785], [0.907, 4.02, 19.792], [8.714, 3.996, 19.957], [3.822, 4.059, 22.09], [6.411, 2.31, 23.187], [4.939, 9.307, 21.799], [8.659, 5.89, 18.131], [8.851, 0.616, 19.895], [3.626, 5.562, 18.015], [4.987, 9.81, 17.681], [3.571, 3.968, 19.98], [8.579, 4.247, 16.24], [0.008, 7.556, 23.615], [4.272, 7.59, 14.085], [5.262, 0.559, 23.613], [9.074, 7.554, 22.088], [5.255, 4.059, 23.619], [7.79, 9.433, 19.381], [3.828, 0.561, 22.087], [2.447, 7.555, 23.558], [6.406, 5.808, 23.191], [4.944, 2.311, 21.798], [7.261, 2.346, 19.571], [4.936, 5.81, 21.804], [1.762, 9.288, 19.529], [2.417, 9.306, 21.602], [2.154, 5.676, 19.492], [9.811, 4.089, 18.237], [6.048, 0.902, 15.942], [1.159, 9.303, 23.183], [7.729, 9.365, 14.364], [7.669, 9.306, 21.603], [2.057, 2.416, 19.469], [0.005, 4.054, 23.617], [9.079, 0.555, 22.085], [6.409, 9.307, 23.185], [3.479, 0.562, 19.897], [8.708, 7.651, 19.955], [1.155, 5.803, 23.187], [8.466, 1.39, 15.362], [2.063, 2.064, 16.118], [3.068, 2.88, 17.759], [4.926, 0.564, 18.934], [4.666, 3.837, 18.433], [8.428, 2.339, 17.946], [5.484, 2.172, 18.51], [4.22, 8.77, 10.61], [7.553, 10.406, 15.72], [8.096, 10.019, 17.401], [6.332, 3.398, 14.268], [8.945, 5.983, 15.298], [5.404, 4.147, 16.757], [4.682, 3.592, 13.715], [1.018, 0.69, 19.224], [9.915, 5.147, 13.853], [4.153, 6.982, 16.078], [6.22, 4.335, 19.355], [3.31, 0.577, 16.086], [0.671, 2.849, 14.676], [10.158, 7.315, 18.109], [2.629, 8.753, 17.899], [3.651, 5.032, 15.875], [10.026, 1.249, 14.104]]}, "structure_after_r2SCAN": {"cell_angstrom": [10.5, 10.5, 29.0], "elements": "O Si O O Si O O O O O O O Si Si O O Si Si O O Si O O O O O O Si Si O Si Si O Si Si Si O Si O O O Si Si O O O O O Si Si O O Si Si O O O O O O Si O O O O Si O O O O Si O O O O Hf O O Hf O O O O O O O Hf O O O O O O Hf O O O O Hf O O O Hf Hf O O Hf Hf O O O O O O O O Hf O Hf O Hf Hf O Hf O Hf O Hf O Hf Hf O Hf O O Hf O Hf Hf O O Hf O Hf O Al Al O O O Al O O Sn O Al O O O O O O Sn O Sn Sn", "tags": "1110101000100111000001001001111110110001010111110001001000010100101100101222221122111122212121221122121111222111111212221222212121112121222112111111111111111111111111", "positions_angstrom": [[3.945, 5.949, 10.315], [1.356, 9.32, 12.716], [0.096, 1.936, 10.722], [10.174, 3.996, 5.38], [4.468, 1.996, 10.908], [6.128, 1.006, 5.858], [5.87, 1.314, 10.49], [4.032, 7.667, 8.481], [0.287, 7.834, 7.696], [8.171, 8.088, 8.045], [4.077, 2.272, 12.422], [9.475, 1.37, 5.771], [5.433, 10.312, 6.752], [3.521, 4.473, 9.698], [9.822, 8.242, 9.984], [9.203, 10.202, 11.429], [9.619, 8.668, 8.445], [2.504, 10.096, 7.013], [2.319, 4.42, 5.758], [2.261, 8.677, 6.211], [0.765, 8.012, 6.151], [6.381, 7.154, 9.902], [1.303, 0.606, 6.64], [10.314, 9.224, 5.54], [6.874, 6.657, 14.172], [5.412, 8.695, 6.434], [7.575, 3.194, 5.682], [0.297, 4.216, 13.878], [4.261, 10.246, 15.93], [4.643, 3.45, 10.208], [7.055, 7.987, 13.207], [9.105, 1.27, 11.004], [10.131, 4.323, 10.024], [4.936, 7.294, 7.177], [4.721, 7.373, 9.932], [0.7, 3.455, 10.865], [6.409, 2.52, 7.984], [6.594, 1.3, 9.045], [6.242, 6.45, 7.624], [2.133, 3.837, 10.237], [8.523, 5.543, 8.604], [9.432, 8.613, 11.496], [10.264, 0.127, 6.424], [8.149, 1.361, 9.678], [0.88, 3.919, 12.406], [0.768, 0.156, 13.465], [5.532, 8.024, 12.653], [8.138, 7.806, 12.019], [9.132, 2.937, 6.088], [0.816, 5.0, 6.012], [6.099, 10.469, 8.235], [1.795, 9.669, 11.196], [6.217, 2.586, 6.359], [9.75, 4.507, 8.477], [2.572, 8.519, 13.459], [9.269, 3.171, 7.692], [0.504, 5.069, 7.61], [4.152, 6.164, 6.3], [0.719, 6.55, 5.448], [3.407, 0.949, 10.299], [3.755, 4.588, 6.531], [-0.094, 0.422, 15.927], [2.544, 9.824, 8.606], [3.454, 4.271, 8.095], [0.113, 8.274, 12.542], [7.463, 6.754, 8.617], [1.165, 5.093, 14.938], [8.673, 1.867, 12.48], [3.888, 0.28, 6.611], [4.923, 3.544, 6.032], [3.009, 9.891, 10.153], [9.679, 10.195, 7.887], [-0.166, 5.432, 17.696], [1.469, 2.101, 21.367], [9.243, 2.093, 21.561], [2.873, 7.343, 21.857], [1.501, 0.344, 23.318], [6.752, 0.345, 23.318], [6.3, 2.823, 15.893], [2.701, 7.156, 19.707], [9.237, 5.59, 21.566], [6.747, 3.844, 23.332], [-0.309, 2.376, 17.516], [5.418, 0.134, 19.698], [5.013, 9.068, 15.106], [3.902, 5.334, 13.791], [8.12, 3.84, 21.857], [1.497, 3.842, 23.327], [-0.938, 0.338, 23.376], [2.913, 3.048, 14.815], [1.46, 5.587, 21.37], [9.0, 7.307, 16.018], [6.71, 5.587, 21.371], [6.392, 5.763, 19.337], [6.719, 2.103, 21.371], [9.243, 9.088, 21.558], [9.586, 9.103, 18.142], [5.378, 7.459, 18.76], [0.21, 2.092, 22.949], [6.749, 7.341, 23.322], [0.094, 7.218, 19.508], [4.308, 7.347, 23.387], [3.489, 7.545, 17.851], [9.09, 0.523, 17.494], [0.021, 3.854, 19.598], [7.794, 3.801, 19.747], [2.873, 3.844, 21.856], [5.461, 2.096, 22.954], [3.989, 9.092, 21.565], [7.728, 5.679, 17.913], [7.892, 0.396, 19.642], [2.762, 5.399, 17.73], [4.237, 9.666, 17.496], [2.652, 3.774, 19.715], [7.985, 4.04, 16.043], [-0.942, 7.341, 23.382], [4.147, 7.487, 13.934], [4.313, 0.344, 23.379], [8.125, 7.339, 21.854], [4.306, 3.844, 23.385], [6.757, 9.236, 19.143], [2.878, 0.346, 21.853], [1.497, 7.34, 23.324], [5.457, 5.593, 22.957], [3.994, 2.096, 21.564], [6.372, 2.119, 19.359], [3.986, 5.595, 21.57], [0.87, 9.143, 19.282], [1.467, 9.091, 21.368], [1.27, 5.514, 19.248], [8.979, 3.896, 18.058], [5.467, 0.854, 15.806], [0.209, 9.088, 22.949], [7.518, 9.295, 14.065], [6.719, 9.091, 21.369], [1.115, 2.222, 19.215], [-0.945, 3.839, 23.383], [8.13, 0.34, 21.851], [5.459, 9.092, 22.951], [2.541, 0.357, 19.659], [7.83, 7.496, 19.686], [0.205, 5.588, 22.953], [7.958, 1.075, 15.376], [1.544, 1.791, 15.798], [2.26, 2.577, 17.515], [4.003, 0.402, 18.741], [3.801, 3.63, 18.227], [7.523, 2.18, 17.73], [4.603, 1.976, 18.308], [4.137, 8.762, 10.602], [6.83, 10.11, 15.453], [7.244, 9.741, 17.202], [5.852, 3.358, 14.171], [8.343, 5.75, 15.072], [4.683, 3.995, 16.613], [4.21, 3.511, 13.584], [0.054, 0.521, 19.116], [9.395, 4.974, 13.654], [3.681, 6.912, 15.907], [5.296, 4.131, 19.2], [2.826, 0.31, 15.596], [0.09, 2.709, 14.574], [9.216, 7.148, 17.964], [1.879, 8.659, 17.71], [3.032, 4.972, 15.654], [9.513, 0.982, 14.06]]}, "run_times": ["melt and quench of 2 cells with the learned potential PET-MAD, 64 runs (166 atoms): 2,218 to 4,771 s each on 4 vCPUs (AMD EPYC, Intel Xeon).", "r²SCAN relaxation, 128 runs (166 atoms): 93 to 1,556 s each on 16 vCPUs (AMD EPYC, Intel Xeon).", "HSE06 single point, 4 runs (166 atoms): 420 to 564 s each on 16 vCPUs (AMD EPYC)."]}